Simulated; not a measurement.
{"formula": "Mg2Ir2Ga", "space_group": "P4/mbm", "property": "optical response and colour of a metal", "method": {"name": "r²SCAN", "program": "dft", "known_error": "In our tests on 21 metals, its reflectance near 633 nm missed the measured one by 4 percentage points in the median, but by 19 to 28 in copper, TiN and AuAl₂, and in an earlier test by 38 in VN."}, "notes": ["The spectrum is that of independent particles, without local fields or spin–orbit coupling. The free electrons' damping isn't calculated, but taken as 0.1 eV. The transitions between bands are smeared by 0.1 eV, and their lifetimes, which would smooth peaks and dips, are left out.", "A reflectance is a flat surface's at normal incidence, and the colour is that of its mirror reflection in daylight. They and ε are means over polarisations. The film is free-standing and has that mean ε, and the sunlight is AM1.5G. The sphere is far smaller than the wavelength, and a value for a range is a mean over photon energy.", "The lowest plasmon is taken as the first energy at which ε₁ rises through zero with an ε₂ under 2, or under 5 if that zero is sharp. The strongest peak of energy loss can lie far higher. Over 8 eV ε₁ often grazes zero, so the plasmon can be many eV wide, and another zero could have counted. Its energy hasn't been tested against measurement."], "structure": {"cell": {"a": 6.329, "c": 4.18}, "sites": [["Mg", "4g", 0.1647, 0.6647, 0], ["Ir", "4h", 0.36, 0.86, 0.5], ["Ga", "2b", 0, 0, 0.5]], "relaxed_in": "r²SCAN", "starting_structure": "a calculated one from the Open Quantum Materials Database"}, "values": {"unscreened_plasma_energy_of_free_electrons_eV": 4.1, "least_unscreened_plasma_energy_over_polarisations_eV": 2.71, "polarisation_of_plasmon_and_onset": "along c", "lowest_plasmon_eV": 14.35, "interband_onset_eV": 0.65, "reflectance_percent": {"450 nm": 48, "550 nm": 60, "633 nm": 55, "650 nm": 53}, "permittivity_at_633_nm": {"ε1": 14, "ε2": 18}, "interband_ε2": {"0.5 eV": 0.14, "0.75 eV": 3.2, "1 eV": 6.8, "1.25 eV": 6.4, "1.5 eV": 10, "2 eV": 19, "3 eV": 11, "5 eV": 9.2}, "colour_CIELAB": {"L*": 81, "a*": -5, "b*": 10, "C*": 11}, "sunlight_absorbed_by_an_opaque_piece_percent": 49, "daylight_through_a_10_nm_film_percent": 21, "width_of_hyperbolic_range_eV": 0.48, "absorption_of_a_small_sphere_in_water_um2_per_um3": {"400 to 700 nm": 17, "700 to 1350 nm": 4.3}, "mean_interband_ε2_from_800_to_2500_nm": 5.4}, "ground_state": {"method": "r²SCAN", "program": "dft", "energy_above_hull_meV_per_atom": 0, "magnetic_order": "none"}, "notes_on_the_results": {"notes": ["The free electrons' plasma energy is 4.10 eV (2.7 across c and 6.0 along c). The plasmon is given for light polarised along c, where the crystal conducts best. That polarisation's ε₁ first rises through zero at 1.39 eV, but with an ε₂ of 10 that is too damped to count as a plasmon. The lowest zero that is sharp, or has little loss, is the plasmon at 14.35 eV. By axis, the lowest plasmons are: 0.55 eV across c and none under 8 eV (a zero at 1.39 eV is too damped) along c.", "Up to 8 eV, the mean ε₂ of the transitions between bands has local peaks of 23 at 2.2 eV and 15 at 3.9 eV. For light polarised along c, the ε₂ of the transitions between bands first reaches 1 at 0.65 eV. A clear window, in which it stays under 1 just above the plasmon, is looked for only where the plasmon lies under 5 eV.", "At 633 nm, by axis, ε is 26 + 15i across c and −11 + 25i along c. Depending on the polarisation, it reflects 49% across c and 66% along c, a contrast of 17 points.", "Between 0.5 and 5 eV, a small sphere of it in water absorbs with its most prominent peak at 2.85 eV, where its cross-section for each volume is 31 μm² per μm³ and ε is −2.5 + 4.7i for the polarisation that absorbs most. By 5 eV that cross-section has risen further, to 46. The sphere's plasmon needs ε₁ near −3.5 and a small ε₂.", "From 0.60 eV to 1.08 eV the crystal is hyperbolic: ε₁ is negative for one polarisation and positive for another, and in both larger in size than ε₂. The loss matters least at 0.72 eV, where ε is 12 + 4.9i across c and −49 + 11i along c. Its lower end is set by the positive ε₁, and just beyond it ε is 3.4 + 4.0i across c. Its upper end is set by the negative ε₁, and just beyond it ε is −11 + 11i along c."]}, "run_times": {"this_property": ["r²SCAN single point with independent-particle optics (10 atoms, 350 k-points, 71 empty bands, k·p interpolation between the k-points): 22 min on 4 vCPUs (AMD EPYC)."]}}